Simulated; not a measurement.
{"formula": "MnGa2Se4", "space_group": "I-4", "property": "dielectric response", "method": {"name": "r²SCAN finite displacements for the vibrations and the Born charges, by forces and Berry phases, and PBEsol+U (U = 3.9 eV on Mn) perturbation theory for the electronic permittivity, at 0 K, in its magnetic order and averaged over that order's domains", "program": "dft", "known_error": "In our tests on magnetic insulators, nearly all with a U, PBEsol's electronic permittivity on its own structures was typically 17% above the measured one (17 crystals, whose mean errors ran from 5 to 40%), and in CrN, where it stood in as it does here, both permittivities were about 35% above those of one measured film."}, "notes": ["The indices and the reflectance, at normal incidence, hold well below the gap and above the vibrations, and the polarisability is by Clausius and Mossotti's relation. A single permittivity is a mean over directions, and the single index and the reflectance follow from the mean electronic permittivity. The principal indices are listed lowest first, and the birefringence is their spread.", "Tensors have x along a and y in the plane of a and b, and a Born tensor is that of the atom at its site's listed position, with a row for each direction of the field. An element's sites are numbered in the structure's order.", "The listed frequencies are harmonic, at Γ and transverse, with each degenerate set given once. Stability away from Γ wasn't calculated.", "The static permittivity is for a cell that keeps its shape, so it leaves out any part from a piezoelectric strain.", "The remaining notes are on the crystal's structure and ground state.", "r²SCAN can choose the wrong magnetic order, or give one to a crystal that really has none."], "caution": "Some of these results are doubtful; see the notes after them.", "values": {"static_permittivity": 10.0, "electronic_permittivity": 7.16, "ionic_permittivity": 2.88, "refractive_index": 2.68, "principal_refractive_indices": [2.658, 2.658, 2.71], "birefringence": 0.051, "reflectance_below_the_gap": 0.208, "electronic_polarisability_Å3_per_formula_unit": 28.3, "static_permittivity_tensor": [[9.75, 0, 0], [0, 9.75, 0], [0, 0, 10.6]], "electronic_permittivity_tensor": [[7.07, 0, 0], [0, 7.07, 0], [0, 0, 7.34]], "born_charges_e": [{"site": "Mn", "mean": 1.93, "tensor": [[2.09, -0.35, 0], [0.35, 2.09, 0], [0, 0, 1.61]]}, {"site": "Ga1", "mean": 2.66, "tensor": [[2.69, 0.59, 0], [-0.59, 2.69, 0], [0, 0, 2.59]]}, {"site": "Ga2", "mean": 2.64, "tensor": [[2.43, -0.31, 0], [0.31, 2.43, 0], [0, 0, 3.06]]}, {"site": "Se", "mean": -1.81, "tensor": [[-1.94, -0.39, -0.46], [-0.42, -1.67, 0.42], [-0.47, 0.32, -1.81]]}], "infrared_active_frequencies_cm-1": [76, 92, 103, 119, 209, 221, 224, 233, 245, 247], "permittivity_that_each_adds": [0.13, 0.05, 0.07, 0.29, 0.39, 0.59, 0.02, 0.85, 0.34, 0.14], "other_optical_frequencies_cm-1": [132, 178, 201], "highest_polar_longitudinal_frequency_cm-1": 270}, "measured": ["Measured: highest zone-centre phonon 255.3 cm⁻¹ (single crystal, 295 K, polarised Raman)."], "structure": {"cell": {"a": 5.701, "c": 10.848}, "sites": [["Mn", "2a", 0, 0, 0], ["Ga", "2b", 0, 0, 0.5], ["Ga", "2c", 0, 0.5, 0.25], ["Se", "8g", 0.2346, 0.2466, 0.6335]], "relaxed_in": "r²SCAN", "starting_structure": "a measured one from the Crystallography Open Database"}, "ground_state": {"method": "r²SCAN", "program": "dft", "energy_above_hull_meV_per_atom": 0, "magnetic_order": "antiferromagnetic"}, "notes_on_the_results": {"notes": ["Perturbation theory here doesn't take r²SCAN with spin, so the electronic permittivity is PBEsol+U's, on the same structure. HSE06 gave no electronic permittivity. The response to a field didn't converge with the k-points of our usual mesh, and no finer one was run. So PBEsol stood in for HSE06, with a U of 3.9 eV on Mn. In our tests PBEsol+U's value was 8 to 34% above HSE06's in seven magnets, and 81% in one with a narrow gap, so it doesn't compare well with another crystal's in HSE06.", "Of the 2.88 that the ions add to the mean permittivity, 0.85 comes from the vibration at 233 cm⁻¹ (kinetic energy 50% Se and 49% Ga), 0.59 from that at 221 cm⁻¹ (58% Se and 34% Ga) and 0.39 from that at 209 cm⁻¹ (63% Mn and 32% Se). The lowest vibration that adds 0.1 or more is at 76 cm⁻¹ (69% Se, 19% Mn and 12% Ga), and adds 0.13. The polar vibrations' mean frequency, weighted by what each adds and taken over inverse squares, is 168 cm⁻¹.", "The lowest optical vibration's kinetic energy is 69% Se, 19% Mn and 12% Ga, and the highest one's 57% Ga and 43% Se.", "For comparison, the crystal was relaxed again and calculated wholly in PBEsol, with a U of 3.9 eV on Mn. Its volume there is 1.8% smaller. That gives a mean electronic permittivity of 7.35 and a static one of 10.2, with the lowest vibration at 72 cm⁻¹. That relaxation, and any run in PBEsol with phonons or Berry phases, count in this record's times, but not in its values.", "A separate calculation in HSE06, on the structure that is given, and free to go on to a finer k-mesh, gave a mean electronic permittivity of 6.13.", "The remaining notes are on the crystal's structure and ground state.", "Without a U, the gap in r²SCAN of a compound with moments on an open d shell can be several times too narrow."]}, "run_times": {"this_property": ["r²SCAN finite-difference Γ-point phonons with their ground state (14 atoms, 60 k-points, spin-polarised): 20 min on 16 vCPUs (AMD EPYC).", "r²SCAN single point with Berry-phase polarisation, 43 runs (14 atoms, 75 k-points, spin-polarised): 97 s to 5.5 min each on 16 vCPUs, summing to 87 min.", "HSE06 single point (14 atoms, 18 k-points, spin-polarised): 4.1 min on 16 vCPUs (AMD EPYC).", "HSE06 DFPT permittivity and Born charges with their ground state (14 atoms, 18 k-points, spin-polarised): 15 min on 32 vCPUs (AMD EPYC).", "PBEsol+U single point (14 atoms, 32 k-points, spin-polarised): 76 s on 4 vCPUs (Intel Xeon).", "PBEsol+U single point, 2 runs (14 atoms, 126 k-points, spin-polarised): 33 to 45 s each on 16 vCPUs (AMD EPYC).", "PBEsol+U single point with band energies, 4 runs (14 atoms, 126 k-points, spin-polarised): from 43 s (bands at 29 k-points) to 1.9 min (bands at 115 k-points) on 16 vCPUs (AMD EPYC), summing to 4.7 min.", "PBEsol+U DFPT permittivity and Born charges with their ground state (14 atoms, 18 k-points, spin-polarised): 78 s on 16 vCPUs (AMD EPYC).", "PBEsol+U DFPT permittivity and Born charges with their ground state (14 atoms, 60 k-points, 480-point k-mesh for the field's response in a reduced basis, spin-polarised): 15 min on 32 vCPUs (Intel Xeon).", "PBEsol+U relaxation (14 atoms, 32 k-points, spin-polarised, 4 steps): 52 s on 16 vCPUs (AMD EPYC).", "PBEsol+U DFPT Γ-point phonons, permittivity and Born charges with their ground state (14 atoms, 60 k-points, spin-polarised): 60 min on 16 vCPUs (AMD EPYC).", "Together these used 64 vCPU-hours."]}}